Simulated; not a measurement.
{"property": "XPS core-level shifts at a defect", "host": "diamond", "formula": "C", "space_group": "Fd-3m", "defect": "Be on a site of C next to Sn on a site of C", "symbol": "Be_C–Sn_C(0)", "charge": 0, "series": ["Core-level shifts of Sn in diamond", "Core-level shifts of Be in diamond", "Core-level shifts of the host's atoms around a guest on a site of C next to Sn on a site of C in diamond"], "method": "Every value is calculated by DFT, and not measured, in the plane-wave PAW program VASP 6.6.1. The cell has 216 sites, on a lattice from r²SCAN in our DFT code, with one mean-value k-point, a cutoff of 410 eV and the PAW files Be_GW, C and Sn_d. The start is the lowest state of this charge in an earlier search of many sites, shapes and spins, in r²SCAN and HSE06. Its relaxation is in the meta-GGA r²SCAN, as a closed shell. That state's bonds, charges and core levels are used to choose at most three atoms, within 5.5 Å of the defect. On that structure, r²SCAN, the screened hybrid HSE06 and the GGA PBEsol give each one's binding energy as the difference of two total energies (ΔSCF), without and with a whole core hole. Its electron leaves the cell, the valence electrons relax, and the atoms and the other core electrons are held. The hole has no spin, and there is no spin–orbit coupling. Such an energy holds a constant of the PAW file, so only its shift is given, from a reference in the same supercell. Our own code aligns each cell with the perfect one by its far atoms' core levels, and takes out the potential of a charged defect's images, as Kumagai and Oba's point charges (Phys. Rev. B 89, 195205) in the crystal's calculated static permittivity. The warm-ups start from neutral atoms' density, which in a charged cell draws a harmless warning from VASP's mixer (BRMIX).", "definitions": "A positive shift is to a higher binding energy. It's that between two peaks of one sample, with one Fermi level, in the limit of few defects. A defect that moves the Fermi level also moves all the peaks together, which isn't counted. A charged defect's own potential is counted, with no screening by free carriers or by a nearby defect of the other sign. The initial-state part is from the Kohn–Sham core level in the ground state, and the screening part is the rest, which is negative where the electrons screen the hole better than at the reference. The final state is the one that an SCF with a closed shell reached, and there are no satellites, widths or intensities. Few atoms lie beside a dilute defect, so a shift doesn't show that its peak could be seen. A small v is a vacancy.", "lab_check": "This method missed its lab check, whose mark was a mean miss of 25%. On 36 shifts of a host's atom with one or two known bonds changed, r²SCAN's mean miss was 0.63 eV, or 56% of the measured shifts' mean size (59% in HSE06 and 52% in PBEsol). Of the 34 that were measured at 0.3 eV or more, it gave 33 the right sign and 1 almost no shift, but it gave the smaller shift of Si–H in silicon the wrong sign. All are lines of O, C, Si, Ge or As, so no metal's line was checked, and none was measured at a lone defect in a bulk crystal. They are of the same bond at a surface, at an interface or in a film, where its strain, screening and charge differ. Our shift was too large in 13 of the 14 where our defect was charged (mostly O–H), and too small in 15 of the 22 where it was neutral. On 6 shifts between two forms of a guest, mostly in heavily doped or implanted samples, r²SCAN's mean miss was 2.55 eV (89%), with every sign right. Most of that miss is from two shifts in SiO₂ between forms of opposite charge, which it made about 2.5 times too large.", "known_error": "In our tests in r²SCAN, a cell about twice as large moved 35 shifts at 16 charged defects by a mean 0.02 eV (1.5% of their mean size) and at most 0.08, and 12 shifts at 6 neutral ones by a mean 0.04 eV (6%) and at most 0.15, at a deep defect in silicon. A cutoff of 600 eV with harder PAW files for the light elements moved 20 shifts by a mean 0.01 eV (0.7%). Like atoms' core levels in the perfect cells differ by up to 0.04 eV, and mostly by under 0.01, so a shift of under 0.1 eV means little. Searching 61 defects again, with three times the random moves, found a lower state at 7 of their 183 stable charges (4%).", "notes": ["With one k-point, atoms that should be alike beside a deep defect in silicon can differ in their places and shifts, and the most shifted of them is the one given. This host has shown the same error.", "For Be 1s, r²SCAN's initial-state shifts are rough, and so are its screening parts. The whole shifts aren't affected."], "lines": [{"line": "Sn 3d", "atom": "Sn1", "which": "the defect's own Sn", "neighbours_in_r²SCAN": "6 C at 1.96 to 2.30 Å and 1 Be at 2.06 Å", "against": "the line of Sn_C(0) in the same crystal", "shift_eV": {"r²SCAN": 0.27, "HSE06": 0.34, "PBEsol": 0.25}, "agreement_between_methods": "The three methods agree on the sign. They span 0.09 eV, or 31% of their mean size.", "parts_in_r²SCAN_eV": {"initial_state": 0.17, "screening": 0.1}, "alignment_and_images_included_in_r²SCAN_eV": -0.02, "reference_sites_in_r²SCAN": [{"neighbours": "4 C at 1.88 Å"}]}, {"line": "Be 1s", "atom": "Be2", "which": "the defect's own Be", "neighbours_in_r²SCAN": "6 C at 1.66 to 1.89 Å and 1 Sn at 2.06 Å", "against": "the line of Be_C(-2) in the same crystal", "shift_eV": {"r²SCAN": 7.13, "HSE06": 7.24, "PBEsol": 6.83}, "agreement_between_methods": "The three methods agree on the sign. They span 0.41 eV, or 6% of their mean size.", "parts_in_r²SCAN_eV": {"initial_state": 7.12, "screening": 0.01}, "alignment_and_images_included_in_r²SCAN_eV": 1.46, "reference_sites_in_r²SCAN": [{"neighbours": "4 C at 1.64 to 1.65 Å"}]}, {"line": "C 1s", "atom": "C5", "which": "the C whose bonds the defect changes most, or one of several such, which is on or near a site of its own, 1.7 Å from the nearest part of the defect", "neighbours_in_r²SCAN": "3 C at 1.52 to 1.56 Å, 1 Be at 1.66 Å and 1 Sn at 2.30 Å", "against": "the line of C in the perfect crystal", "shift_eV": {"r²SCAN": -1.21, "HSE06": -1.22, "PBEsol": -1.15}, "agreement_between_methods": "The three methods agree on the sign. They span 0.07 eV, or 6% of their mean size.", "parts_in_r²SCAN_eV": {"initial_state": -1.03, "screening": -0.18}, "alignment_and_images_included_in_r²SCAN_eV": 0.18, "reference_sites_in_r²SCAN": [{"neighbours": "4 C at 1.54 Å"}]}], "structure_in_r²SCAN": {"shape": "One Sn lies 0.41 Å from a 4-fold site of C, with 6 C at 1.96 to 2.30 Å and 1 Be at 2.06 Å. One Be lies 0.93 Å from a 4-fold site of C, with 6 C at 1.66 to 1.89 Å and 1 Sn at 2.06 Å. Those two atoms are 2.06 Å apart.", "largest_force_eV_per_Å": 0.02, "triplet_above_the_closed_shell_at_this_structure_and_k_point_eV": 3.87, "nearest_and_most_shifted_atoms": {"columns": "atom, x, y and z (Å from the defect's middle), and initial-state shift (eV; Be 1s, C 1s and Sn 3d) from its own site in the perfect crystal, or for one of the defect's own atoms from its reference", "rows": ["Sn1 0.596 0.596 0.596 +0.17", "Be2 -0.595 -0.596 -0.596 +7.12", "C3 -1.009 -1.010 0.955 -1.01", "C4 -1.009 0.955 -1.010 -1.01", "C5 0.955 -1.011 -1.011 -1.03", "C6 -1.868 -1.869 -0.025 +0.77", "C7 -1.868 -0.025 -1.868 +0.77", "C8 -0.024 -1.869 -1.869 +0.75", "C9 1.850 1.849 -0.236 -1.58", "C10 1.850 -0.236 1.849 -1.59", "C11 -0.234 1.851 1.851 -1.58", "C12 -2.747 -0.943 -0.942 +0.61", "C13 -0.941 -2.748 -0.943 +0.60", "C14 -0.941 -0.943 -2.747 +0.61", "C15 -1.012 2.673 0.857 -0.10", "C16 -1.012 0.857 2.673 -0.10"]}, "references": {"Be_C(-2)": "One Be lies on a 4-fold site of C, with 4 C at 1.64 to 1.65 Å.", "Sn_C(0)": "One Sn lies on a 4-fold site of C, with 4 C at 1.88 Å."}, "primitive_cell_Å": ["0.0000 1.7799 -1.7799", "-1.7799 -1.7799 0.0000", "0.0000 1.7799 1.7799"], "supercell_matrix": [[-3, 0, 3], [-3, 0, -3], [-3, -6, -3]], "nearest_image_Å": 10.7}, "run_times": ["r²SCAN relaxation in VASP, with core levels and a triplet's single point, 3 runs (216 atoms): 354 to 461 s each on 16 vCPUs (AMD EPYC).", "r²SCAN relaxation of the perfect cell in VASP, with core levels and Bader charges (216 atoms): 156 s on 16 vCPUs (AMD EPYC).", "r²SCAN single point in VASP, and its Bader charges in critic2 (216 atoms): 141 s on 16 vCPUs (AMD EPYC).", "r²SCAN single points without a core hole and with each, in VASP, from a semilocal warm-up, 4 runs (216 atoms): 164 to 549 s each on 16 vCPUs (AMD EPYC, Intel Xeon).", "HSE06 single point without a core hole, in VASP, from a semilocal warm-up, 4 runs (216 atoms): 376 to 408 s each on 16 vCPUs (AMD EPYC, Intel Xeon).", "HSE06 single point with a core hole, in VASP, from a semilocal warm-up, 6 runs (216 atoms): 294 to 517 s each on 16 vCPUs (AMD EPYC, Intel Xeon).", "PBEsol single points without a core hole and with each, in VASP, from a semilocal warm-up, 4 runs (216 atoms): 107 to 294 s each on 16 vCPUs (AMD EPYC, Intel Xeon).", "PBEsol single point without a core hole, in VASP, from a semilocal warm-up (216 atoms): 80 s on 16 vCPUs (AMD EPYC)."]}